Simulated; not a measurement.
{"formula": "SrAg3In9", "space_group": "C2/m", "property": "Bader charges", "method": {"name": "r²SCAN, with Bader's analysis of the density", "program": "our DFT code", "known_error": "In our tests on over 100 crystals, our DFT code's and VASP's mean charges of an element differed by 0.01 e in the median, and by about 0.3 e at most, in perchlorates, where our DFT code's match a calculation with all the electrons."}, "notes": ["Sites are numbered by element in the order of the structure's list, and are given only where an element's atoms differ by 0.05 e or more.", "A Bader charge is not an oxidation state: in a salt it's usually smaller, and in an alloy it also counts how the atoms share the space.", "Our own script averages the atoms' charges, and gives any maximum of the density on a bond between two like atoms of a non-metal or metalloid to those atoms.", "Electrons between the atoms, as in an electride, count as an atom's unless the density has a maximum there."], "values": {"mean_charges_e": {"Sr": 1.38, "Ag": -0.34, "In": -0.04}, "charges_of_unlike_sites_e": {"In1": -0.09, "In2": -0.07, "In3": 0.0}, "mean_basin_volumes_Å3": {"Sr": 21.6, "Ag": 21.6, "In": 25.5}}, "structure": {"cell": {"a": 5.905, "b": 14.964, "c": 7.632, "beta": 110.65}, "sites": [["Sr", "2a", 0, 0, 0], ["Ag", "2d", 0, 0.5, 0.5], ["Ag", "4e", 0.25, 0.25, 0], ["In", "2c", 0, 0, 0.5], ["In", "8j", 0.0921, 0.3905, 0.2126], ["In", "8j", 0.1649, 0.1796, 0.3418]], "relaxed_in": "r²SCAN", "starting_structure": "a calculated one from the Alexandria database"}, "ground_state": {"method": "r²SCAN", "program": "our DFT code", "energy_above_hull_meV_per_atom": 55, "magnetic_order": "none"}, "run_times": {"this_property": ["Our DFT code, r²SCAN single point with Bader charges (13 atoms, 320 k-points): 26 s on 16 vCPUs (AMD EPYC)."]}}